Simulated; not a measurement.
{"formula": "Er2O2Se", "space_group": "P-3m1", "property": "dielectric response", "method": {"name": "r²SCAN perturbation theory, at 0 K", "program": "our DFT code", "known_error": "In our tests against measurements, in r²SCAN, electronic permittivities of main-group and closed-shell compounds were typically 4% too high (65 crystals), and static ones under 20 were 4% off (85, mostly measured at room temperature); in oxides with 4f in the core, three electronic ones were within 7% and four static ones under 30 were 1 to 22% off."}, "notes": ["The indices and the reflectance, at normal incidence, hold well below the gap and above the vibrations, and the polarisability is by Clausius and Mossotti's relation. A single permittivity is a mean over directions, and the single index and the reflectance follow from the mean electronic permittivity. The principal indices are listed lowest first, and the birefringence is their spread.", "Tensors have x along a and y in the plane of a and b, and a Born tensor is that of the atom at its site's listed position, with a row for each direction of the field.", "The listed frequencies are harmonic, at Γ and transverse, with each degenerate set given once. Stability away from Γ wasn't calculated.", "The remaining notes are on the crystal's structure and ground state.", "Er is calculated as trivalent, with its 4f electrons held in the core, so their moment and levels are left out. Its PAW file is pslibrary's, regenerated with an added f projector that was set by agreement with VASP.", "The gap in r²SCAN is usually too narrow, but the 4f levels that are left out, above all Pr's and Tb's, can really lie inside a wide gap, and make the real one narrower still."], "structure": {"cell": {"a": 3.779, "c": 6.724}, "sites": [["Er", "2d", "1/3", "2/3", 0.2918], ["O", "2d", "1/3", "2/3", 0.6253], ["Se", "1a", 0, 0, 0]], "relaxed_in": "r²SCAN", "starting_structure": "a measured one from the Crystallography Open Database"}, "values": {"static_permittivity": 13.1, "electronic_permittivity": 5.09, "ionic_permittivity": 8.03, "refractive_index": 2.26, "principal_refractive_indices": [2.254, 2.257, 2.257], "birefringence": 0.003, "reflectance_below_the_gap": 0.149, "electronic_polarisability_Å3_per_formula_unit": 11.4, "static_permittivity_tensor": [[12.7, 0, 0], [0, 12.7, 0], [0, 0, 14.0]], "electronic_permittivity_tensor": [[5.09, 0, 0], [0, 5.09, 0], [0, 0, 5.08]], "born_charges_e": [{"site": "Er", "mean": 3.78, "tensor": [[3.64, 0, 0], [0, 3.64, 0], [0, 0, 4.06]]}, {"site": "O", "mean": -2.71, "tensor": [[-2.61, 0, 0], [0, -2.61, 0], [0, 0, -2.92]]}, {"site": "Se", "mean": -2.13, "tensor": [[-2.05, 0, 0], [0, -2.05, 0], [0, 0, -2.28]]}], "infrared_active_frequencies_cm-1": [137, 178, 364, 431], "permittivity_that_each_adds": [2.22, 1.87, 2.85, 1.09], "other_optical_frequencies_cm-1": [106, 193, 440, 483], "highest_polar_longitudinal_frequency_cm-1": 567}, "ground_state": {"method": "r²SCAN", "program": "our DFT code", "energy_above_hull_meV_per_atom": 0, "magnetic_order_without_4f_moments": "none"}, "notes_on_the_results": {"notes": ["Of the 8.03 that the ions add to the mean permittivity, 2.85 comes from the vibration at 364 cm⁻¹ (kinetic energy 92% O), 2.22 from that at 137 cm⁻¹ (82% Se and 18% Er) and 1.87 from that at 178 cm⁻¹ (77% Se and 21% Er). The polar vibrations' mean frequency, weighted by what each adds and taken over inverse squares, is 198 cm⁻¹.", "The lowest optical vibration's kinetic energy is 98% Er, and the highest one's 99% O.", "The structure's symmetry forbids piezoelectricity.", "The remaining notes are on the crystal's structure and ground state.", "An estimate puts this formula's other structure higher. It rests on a stored DFT result in VASP's r²SCAN, shifted by a fit to the scale of our DFT code's r²SCAN. Only the shift depends on a structure that a learned potential relaxed."]}, "run_times": {"this_property": ["Our DFT code, r²SCAN DFPT Γ-point phonons, permittivity and Born charges with their ground state (5 atoms, 196 k-points, 256-point k-mesh for the field's response in a reduced basis, 864-point k-mesh for the sum of the electric susceptibility): 4.0 min on 4 vCPUs (Intel Xeon)."]}}